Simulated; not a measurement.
{"formula": "ZnGa2O4", "space_group": "Fd-3m", "property": "relaxed structure and ground state", "method": {"name": "BEEF-vdW", "program": "VASP 6.6.1", "in_general": "The crystal is relaxed with density functional theory in VASP, a plane-wave PAW code, using BEEF-vdW, a nonlocal van der Waals functional that was trained on molecules, solids and surfaces, with spin. DFT starts from a learned potential's guess (PET-MAD or PET-OMat) where that lies near the starting structure, and from the starting structure too where the guess goes far. A few collinear magnetic orders are tried wherever a moment survives, and the relaxation keeps the starting symmetry unless such an order lowers it. All this is at 0 K, for perfectly ordered crystals, without zero-point energy, spin–orbit coupling or a Hubbard U. VASP gives the energies, forces and stresses, and our own optimiser moves the atoms and the cell, with the stress corrected for the finite cutoff."}, "values": {"volume_Å3_per_atom": 10.91, "density_g_per_cm3": 5.85, "formation_energy_eV_per_atom": -1.749, "band_gap_eV": 2.34, "least_direct_gap_eV": 2.52, "magnetic_order": "none"}, "structure": {"origin_choice": 2, "cell": {"a": 8.485}, "sites": [["Zn", "8a", 0.125, 0.125, 0.125], ["Ga", "16d", 0.5, 0.5, 0.5], ["O", "32e", 0.2617, 0.2617, 0.2617]], "relaxed_in": "BEEF-vdW", "starting_structure": "a calculated one from the Materials Project", "before_relaxation": {"space_group": "Fd-3m", "origin_choice": 2, "cell": {"a": 8.342}, "sites": [["Zn", "8a", 0.125, 0.125, 0.125], ["Ga", "16d", 0.5, 0.5, 0.5], ["O", "32e", 0.2615, 0.2615, 0.2615]]}}, "notes_on_the_results": {"notes": ["Relaxed ZnGa₂O₄: space group Fd-3m, 14 atoms in the primitive cell, 10.91 Å³ per atom, 5.85 g/cm³", "Neighbours: Zn has 4 O at 2.01 Å [ZnO₄ tetrahedron]. Ga has 6 O at 2.03 Å [GaO₆ octahedron, angles 84 to 96°]. O has 1 Zn at 2.01 Å and 3 Ga at 2.03 Å. The shortest Ga–Ga distance is 3.00 Å, Zn–Ga 3.52 Å and Zn–Zn 3.67 Å.", "Formation energy: −1.749 eV per atom, from hcp Zn (space group P6_3/mmc), α-Ga (space group Cmce) and O₂ molecules.", "Magnetism: no moments survive from a start with parallel spins.", "Band gap (BEEF-vdW): 2.34 eV, indirect, from a point near k = (0.56, 0.56, 0) to Γ. The least direct gap is 2.52 eV, at Γ. Here k is in the reciprocal axes of the conventional cell."]}, "run_times": {"this_calculation": ["VASP, BEEF-vdW single point, 2 runs (14 atoms): 39 s (3×3×3 k-mesh, spin-polarised, light settings) and 50 s (5×5×5 k-mesh) on 16 vCPUs (AMD EPYC).", "The learned potential PET-OMat, finite-difference Hessian to precondition DFT's relaxation (14 atoms): 9 s on 4 vCPUs (AMD EPYC).", "VASP, BEEF-vdW relaxation (14 atoms, 3×3×3 k-mesh, 3 steps): 93 s on 16 vCPUs (Intel Xeon).", "VASP, BEEF-vdW single point with band energies (14 atoms, 4×4×4 k-mesh, bands at 42 k-points): 72 s on 16 vCPUs (AMD EPYC).", "Together these used 68 vCPU-minutes."]}}